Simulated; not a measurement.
{"material": "amorphous ScTaO₄ on Si", "family": "amorphous insulators on silicon, germanium and other cubic channels", "design": {"channel": "Si", "host": "Sc", "guest": "Ta", "share": 0.5, "nitrogen": 0}, "what": "one cell of amorphous ScTaO₄", "formula": "Sc17Ta17O68", "method": "Quenched from the melt with the learned potential PET-MAD, which also gave the vibrations, and relaxed with its cell in r²SCAN (our DFT code). The gap with vibrations is from one snapshot, so its difference from the gap at rest is noisy. A gap is at Γ. It passes over one filled level for every 20 anions, and up to as many empty ones that are spread over fewer than ten atoms. The optical permittivity is from r²SCAN in VASP.", "check_against_measurements": {"summary": "This method failed its check, against internal photoemission from one group on 12 channels and photoemission from seven groups on silicon. Between channels, a change in the insulator's conduction edge over the channel's valence edge was 0.68 eV off (root mean square), where 0.5 was allowed and predicting no change gives 0.70. A change of insulator was 0.69 eV off for electrons, against 0.64, and 0.87 for holes, against 0.92. Without silica, both were about twice as far off as predicting no change. Against internal photoemission, the conduction edges of insulators other than silica lay 0.5 eV too low on silicon, on average, and 0.5 eV too high on germanium. Barriers for holes were 0.7 eV too high on average, and Al₂O₃'s and HfO₂'s on silicon 0.9 to 2.3 eV too high. Nine of the alloy channels weren't compared, SiGe among them. The channel's gap, which the barrier for electrons subtracts, is unchecked, as are the density, the permittivity and the bonds.", "properties": {}}, "caveats": ["By our own rule, a cell is partly crystallised if its cations' strongest Bragg peak is over half a perfect crystal's. Glassy ones have 0.15 to 0.4 of it, and some lie between.", "The hybrid's gaps of these glasses can miss those of real films by about 2 eV either way. Silica's is 9.9 eV against a measured 8.9 (Afanas'ev and Stesmans, 2000)."], "quench_ps": 14.1, "partly_crystallised": false, "density_g_cm3": 5.406, "optical_permittivity_zz": 3.777, "gap_ev": {"r2scan": 4.057, "hse06": 5.12, "dielectric_dependent_pbe0": 6.027, "dielectric_dependent_pbe0_with_vibrations": 5.628}, "cations": {"Sc": {"anions_around": 6.0, "median_bond_angstrom": 2.109}, "Ta": {"anions_around": 5.529, "median_bond_angstrom": 1.948}}, "largest_force_left_ev_angstrom": 0.034, "structure_from_learned_potential": {"lattice_angstrom": [[11.467, 0.0, 0.0], [0.0, 11.467, 0.0], [0.0, 0.0, 11.467]], "sites_fractional": [["Sc", 0.049, 0.96, 0.3872], ["O", 0.7348, 0.644, 0.1968], ["Ta", 0.7693, 0.7886, 0.7728], ["O", 0.6958, 0.7605, 0.4099], ["Ta", 0.1984, 0.6905, 0.0006], ["O", 0.6563, 0.062, 0.5362], ["O", 0.5195, 0.8092, 0.1783], ["Ta", 0.6413, 0.2235, 0.6077], ["O", 0.4862, 0.9556, 0.7719], ["O", 0.9041, 0.2864, 0.2991], ["O", 0.0879, 0.44, 0.847], ["Sc", 0.6065, 0.0388, 0.877], ["O", 0.9025, 0.6894, 0.0242], ["O", 0.1706, 0.0955, 0.1746], ["O", 0.9516, 0.3912, 0.5397], ["Ta", 0.4115, 0.4984, 0.0872], ["Ta", 0.9463, 0.8018, 0.1379], ["Ta", 0.5862, 0.5901, 0.7895], ["Sc", 0.9857, 0.5837, 0.8792], ["Sc", 0.9554, 0.8561, 0.597], ["O", 0.0843, 0.4869, 0.359], ["O", 0.8727, 0.9382, 0.4387], ["O", 0.4618, 0.5239, 0.7161], ["O", 0.3284, 0.5575, 0.9415], ["O", 0.2264, 0.9817, 0.4014], ["O", 0.7175, 0.3684, 0.6584], ["O", 0.7425, 0.9302, 0.8391], ["O", 0.7482, 0.4954, 0.3912], ["O", 0.6264, 0.2561, 0.2495], ["Sc", 0.1462, 0.39, 0.0039], ["O", 0.2868, 0.9482, 0.6324], ["Ta", 0.3499, 0.8744, 0.7692], ["Ta", 0.716, 0.929, 0.4638], ["Sc", 0.7899, 0.3906, 0.8193], ["O", 0.0836, 0.7972, 0.481], ["O", 0.3134, 0.176, 0.4743], ["O", 0.0241, 0.2954, 0.0858], ["Sc", 0.2814, 0.824, 0.5028], ["Sc", 0.0029, 0.1362, 0.1999], ["O", 0.3251, 0.8105, 0.9344], ["Sc", 0.2592, 0.4641, 0.3098], ["O", 0.8463, 0.1553, 0.1226], ["O", 0.492, 0.2794, 0.5938], ["Sc", 0.1952, 0.0878, 0.5764], ["O", 0.9858, 0.9501, 0.2204], ["O", 0.6566, 0.9663, 0.3087], ["O", 0.125, 0.5758, 0.5969], ["O", 0.5438, 0.6103, 0.0414], ["Ta", 0.7482, 0.3342, 0.3167], ["Ta", 0.6441, 0.9269, 0.149], ["O", 0.4625, 0.1416, 0.9409], ["O", 0.1448, 0.2759, 0.5708], ["O", 0.7653, 0.8536, 0.6128], ["O", 0.6942, 0.6382, 0.6756], ["O", 0.7918, 0.8741, 0.1155], ["Ta", 0.3261, 0.3163, 0.575], ["O", 0.4236, 0.8056, 0.4233], ["O", 0.3234, 0.7376, 0.672], ["O", 0.9287, 0.7686, 0.7572], ["Ta", 0.0828, 0.6248, 0.4518], ["Sc", 0.7469, 0.572, 0.0346], ["O", 0.4264, 0.5357, 0.2521], ["O", 0.0578, 0.133, 0.3741], ["O", 0.2657, 0.4323, 0.1324], ["O", 0.0439, 0.9973, 0.5836], ["O", 0.3343, 0.6976, 0.1176], ["O", 0.3359, 0.4256, 0.4604], ["O", 0.9051, 0.5037, 0.7333], ["Ta", 0.7929, 0.6514, 0.3442], ["O", 0.2608, 0.4187, 0.6922], ["Sc", 0.0454, 0.3103, 0.4143], ["Sc", 0.0761, 0.415, 0.6724], ["O", 0.2301, 0.2485, 0.9432], ["Sc", 0.5168, 0.2029, 0.1244], ["O", 0.3995, 0.1394, 0.2311], ["Sc", 0.4049, 0.7104, 0.2899], ["O", 0.4901, 0.3643, 0.061], ["O", 0.8204, 0.2511, 0.9092], ["O", 0.7269, 0.2665, 0.4634], ["Ta", 0.8619, 0.3011, 0.0577], ["O", 0.4963, 0.7235, 0.8399], ["O", 0.7171, 0.6877, 0.8936], ["Ta", 0.3176, 0.1438, 0.8646], ["O", 0.0995, 0.8053, 0.0705], ["O", 0.1512, 0.6788, 0.8444], ["O", 0.6512, 0.4722, 0.8848], ["O", 0.2362, 0.6594, 0.3774], ["O", 0.9087, 0.6368, 0.4842], ["O", 0.6288, 0.0717, 0.0777], ["O", 0.649, 0.1594, 0.7551], ["Sc", 0.8229, 0.494, 0.5779], ["O", 0.9445, 0.7122, 0.2771], ["O", 0.2525, 0.9953, 0.8523], ["Sc", 0.296, 0.5771, 0.7549], ["O", 0.2015, 0.2942, 0.3118], ["O", 0.7646, 0.4086, 0.1476], ["O", 0.5673, 0.8863, 0.9885], ["Ta", 0.2567, 0.1347, 0.3058], ["O", 0.8735, 0.4682, 0.9629], ["O", 0.3072, 0.1819, 0.7072], ["Ta", 0.4697, 0.7574, 0.0107], ["O", 0.1026, 0.5669, 0.0399]]}, "structure_after_r2scan": {"lattice_angstrom": [[11.614, 0.031, -0.006], [0.031, 11.356, -0.034], [-0.006, -0.034, 11.479]], "sites_fractional": [["Sc", 0.0509, 0.9525, 0.3892], ["O", 0.7334, 0.6423, 0.194], ["Ta", 0.7594, 0.7899, 0.7784], ["O", 0.7019, 0.7555, 0.4135], ["Ta", 0.1892, 0.6916, 0.0091], ["O", 0.6626, 0.0623, 0.5371], ["O", 0.5151, 0.8094, 0.1814], ["Ta", 0.6441, 0.2245, 0.6043], ["O", 0.4628, 0.9831, 0.788], ["O", 0.9132, 0.2751, 0.2953], ["O", 0.105, 0.4615, 0.8327], ["Sc", 0.5994, 0.0508, 0.8814], ["O", 0.9046, 0.6942, 0.0191], ["O", 0.1761, 0.0834, 0.1704], ["O", 0.9609, 0.3723, 0.5397], ["Ta", 0.4054, 0.5014, 0.0867], ["Ta", 0.9403, 0.8054, 0.138], ["Ta", 0.5706, 0.605, 0.8224], ["Sc", 0.9854, 0.5938, 0.8655], ["Sc", 0.9553, 0.8595, 0.6057], ["O", 0.089, 0.478, 0.3601], ["O", 0.8767, 0.9379, 0.4437], ["O", 0.4493, 0.5312, 0.7566], ["O", 0.3041, 0.5505, 0.9478], ["O", 0.2276, 0.9677, 0.3991], ["O", 0.7186, 0.3701, 0.6545], ["O", 0.7256, 0.9365, 0.8348], ["O", 0.7528, 0.488, 0.383], ["O", 0.6293, 0.262, 0.2471], ["Sc", 0.157, 0.3985, 0.992], ["O", 0.2962, 0.9415, 0.6305], ["Ta", 0.3449, 0.8734, 0.7773], ["Ta", 0.722, 0.926, 0.4664], ["Sc", 0.7885, 0.3976, 0.814], ["O", 0.0771, 0.7901, 0.4881], ["O", 0.3184, 0.1652, 0.4692], ["O", 0.0368, 0.2984, 0.0727], ["Sc", 0.2812, 0.8104, 0.5112], ["Sc", 0.0109, 0.1315, 0.1939], ["O", 0.3117, 0.822, 0.9474], ["Sc", 0.259, 0.4563, 0.3081], ["O", 0.8617, 0.1534, 0.1073], ["O", 0.4982, 0.2832, 0.5821], ["Sc", 0.2034, 0.0803, 0.5762], ["O", 0.9802, 0.9516, 0.223], ["O", 0.6584, 0.9623, 0.3125], ["O", 0.1243, 0.5695, 0.5984], ["O", 0.5211, 0.6173, 0.0115], ["Ta", 0.7578, 0.3275, 0.3102], ["Ta", 0.6421, 0.9331, 0.1507], ["O", 0.4602, 0.1508, 0.9514], ["O", 0.1531, 0.2659, 0.5665], ["O", 0.769, 0.8539, 0.6153], ["O", 0.6637, 0.6623, 0.7], ["O", 0.7863, 0.8771, 0.1135], ["Ta", 0.3323, 0.3084, 0.5674], ["O", 0.424, 0.7911, 0.435], ["O", 0.3098, 0.7314, 0.6841], ["O", 0.919, 0.7651, 0.7644], ["Ta", 0.0836, 0.6184, 0.4532], ["Sc", 0.7619, 0.5741, 0.0316], ["O", 0.4258, 0.5366, 0.249], ["O", 0.0676, 0.124, 0.3697], ["O", 0.2672, 0.4252, 0.1318], ["O", 0.0506, 0.9953, 0.585], ["O", 0.3284, 0.6976, 0.1212], ["O", 0.3397, 0.4203, 0.454], ["O", 0.904, 0.5034, 0.7234], ["Ta", 0.7947, 0.6471, 0.3407], ["O", 0.2667, 0.4127, 0.6821], ["Sc", 0.0533, 0.2985, 0.4102], ["Sc", 0.0839, 0.4042, 0.6674], ["O", 0.2339, 0.2524, 0.9227], ["Sc", 0.515, 0.2075, 0.1254], ["O", 0.4033, 0.1293, 0.2298], ["Sc", 0.4034, 0.7103, 0.2934], ["O", 0.4933, 0.3726, 0.0618], ["O", 0.8316, 0.2553, 0.8967], ["O", 0.7371, 0.2666, 0.4606], ["Ta", 0.8771, 0.3014, 0.0458], ["O", 0.4817, 0.7565, 0.8434], ["O", 0.7092, 0.7037, 0.9121], ["Ta", 0.3245, 0.139, 0.858], ["O", 0.0951, 0.8089, 0.0818], ["O", 0.1423, 0.6923, 0.8531], ["O", 0.6606, 0.4824, 0.8937], ["O", 0.2329, 0.6576, 0.379], ["O", 0.9116, 0.6201, 0.4756], ["O", 0.6359, 0.0818, 0.0852], ["O", 0.6414, 0.1681, 0.7541], ["Sc", 0.8325, 0.4725, 0.5642], ["O", 0.9402, 0.713, 0.2745], ["O", 0.2409, 0.998, 0.845], ["Sc", 0.2753, 0.5689, 0.764], ["O", 0.2067, 0.2838, 0.3078], ["O", 0.7827, 0.4047, 0.1433], ["O", 0.5536, 0.9049, 0.9986], ["Ta", 0.2607, 0.1214, 0.3025], ["O", 0.8838, 0.4724, 0.9526], ["O", 0.3205, 0.1783, 0.701], ["Ta", 0.4556, 0.7747, 0.0177], ["O", 0.0953, 0.5672, 0.0449]]}, "run_times": ["r²SCAN and HSE06 on the channel's crystal in our DFT code (8 atoms): 26 s on 16 vCPUs (Intel Xeon).", "melt, quench and vibrations of the glass with PET-MAD, 6 runs (102 atoms): 1,487 to 1,581 s each on 4 vCPUs (AMD EPYC).", "r²SCAN relaxation of the glass in our DFT code, 6 runs (102 atoms): 207 to 460 s each on 16 vCPUs (AMD EPYC).", "levels of the glass in our DFT code, once with HSE06 and twice with dielectric-dependent PBE0, 6 runs (102 atoms): 228 to 411 s each on 16 vCPUs (AMD EPYC).", "melt and quench of the insulator on the channel with PET-MAD, 10 runs (218 atoms): 449 to 1,263 s each on 16 vCPUs (AMD EPYC, Intel Xeon).", "r²SCAN relaxation of the stack in our DFT code, 10 runs (218 atoms): 136 to 573 s each on 16 vCPUs (AMD EPYC, Intel Xeon)."]}